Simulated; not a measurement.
{"formula": "SiSe2F5", "space_group": "C2/m", "property": "plasma frequency and Fermi velocity", "method": {"name": "r²SCAN+rVV10", "program": "The DFT code and BoltzTraP2 26.3.1", "known_error": "In our tests on 28 metals, its plasma frequencies missed the measured ones by 13% in the median and were mostly too high, most of all in the magnets Fe and FeSn, at 1.7 and 2.6 times the measured."}, "notes": ["BoltzTraP2 interpolated the bands from 2311 irreducible k-points. The sums over the Fermi surface are at 300 K, without spin–orbit coupling. The plasma frequency is Drude's, unscreened. All electrons are taken to have one mean free path λ, which isn't calculated. Correlations that make electrons heavier are left out."], "caution": "Some of these results are doubtful; see the notes after them.", "structure": {"cell": {"a": 13.624, "b": 3.516, "c": 5.2, "beta": 95.26}, "sites": [["Si", "2a", 0, 0, 0], ["Se", "4i", 0.3073, 0, 0.5173], ["F", "2b", 0, 0.5, 0], ["F", "4i", 0.0548, 0, 0.2999], ["F", "4i", 0.1091, 0, 0.886]], "relaxed_in": "r²SCAN+rVV10", "starting_structure": "a calculated one from the Alexandria database"}, "values": {"plasma_frequency_eV": 1.69, "rms_fermi_velocity_1e5_m_per_s": 3.99, "resistivity_times_mean_free_path_1e-16_ohm_m2": 68.2, "lowest_plasma_frequency_eV": 0.06, "highest_plasma_frequency_eV": 2.93, "resistivity_times_mean_free_path_along_best_axis_1e-16_ohm_m2": 22.8, "resistivity_times_mean_free_path_along_worst_axis_1e-16_ohm_m2": null}, "ground_state": {"method": "r²SCAN+rVV10", "program": "dft", "energy_above_hull_meV_per_atom": 56, "magnetic_order": "none"}, "notes_on_the_results": {"notes": ["The plasma frequency is 2.93 eV along b, 0.14 normal to the ab plane and 0.06 along a, with a root mean square of 1.69. On their own k-mesh, these sums have 0.11 states per eV and atom at the Fermi level.", "The resistivity times λ is 22.8 × 10⁻¹⁶ Ω m² along b, 10000 normal to the ab plane and 61000 along a, with a harmonic mean of 68.2. A product of over 999 isn't given as a value, since it is only rough, and the k-mesh's noise can make it far too low.", "A plasma frequency under 0.2 eV may be mostly the k-mesh's noise.", "Its free electrons move almost only along one direction. Such a metal often opens a gap by a Peierls distortion, which needs a larger cell or less symmetry than the relaxation allows.", "The remaining notes are on the crystal's structure and ground state.", "The crystal's relaxation began in space group P-1 with 8 atoms in the primitive cell, and ended within 0.03 Å of the higher symmetry of space group C2/m.", "In our runs, under 1% of the halogen-rich crystals that began from a measured structure were metals without moments. So the real crystal may distort, split its valences or take moments, and have a gap, though HSE06 seldom opened one in such a metal's own structure."]}, "run_times": {"this_property": ["r²SCAN+rVV10 single point with band energies, 5 runs (8 atoms, 400 k-points): from 9 s (bands at 320 k-points) to 23 s (bands at 2,311 k-points) on 16 vCPUs (AMD EPYC), summing to 68 s.", "BoltzTraP2, band interpolation and Boltzmann transport, 3 runs (8 atoms, 1 band): from 3 s (314 irreducible k-points) to 26 s (2,311 irreducible k-points) on 4 vCPUs (AMD EPYC), summing to 33 s.", "Together these used 20 vCPU-minutes."]}}